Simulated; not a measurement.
{"material": "amorphous B₄₂Al₂₈Si₁₆Ca₁₄ oxynitride with 11% N", "family": "silicate glasses and oxynitrides", "design": {"base": "B", "second": "Si", "second_percent": 16, "third": "Al", "third_percent": 28, "fourth": "Ca", "fourth_percent": 14, "nitrogen": 11}, "nominal_atomic_percent": {"Al": 11.52, "B": 17.27, "Ca": 5.76, "N": 6.48, "O": 52.39, "Si": 6.58}, "method": "One cell of this glass, which learned potentials quenched from the melt and DFT then relaxed. One cell's values scatter about the glass's. Springs kept the hot anions from pairing. So fast a quench leaves more disorder than a real glass has, and the composition may really crystallise or unmix. VASP then calculated the cells in r²SCAN+rVV10 at one k-point, without spin. A cell counts as relaxed if no force is over 0.15 eV/Å. A learned potential proposes how the ions follow a strain or a field, and directions in which it slides are pinned. That can leave one cell's modulus a fifth too high. The moduli are Voigt's averages, an upper bound. Neighbours are counted within 1.32 times the cation's usual distance to its three nearest anions, and their means are over the cations. The mean bond length averages each kind of bond's median. The formation energy is from the elements' crystals and molecules, whose runs had their own cutoff and k-meshes, with no correction. The electrons' responses are plain r²SCAN's. The spectrum is of independent electrons on a finer mesh, with the empty bands raised by HSE06's shift. Tauc's line is fitted where α is 30,000 to 200,000 per cm, and no gap is given where it ends well below the cells' lowest transitions. The index is at 633 nm, from ε∞ in a finite field, with that spectrum's dispersion.", "check_against_measurements": {"summary": "Against measurements on dense films and bulk glasses of oxides and oxynitrides, this method's mean error, and its root-mean-square error in a change, were: density 1% low and 5% (45 cases); Young's modulus 18% low and 21% (29 cases); index 1% high and 3% (34 cases); dielectric constant κ 3% low and 37% (76 cases); Tauc gap 13% low and 23% (31 cases, and 1 with no value). Over amorphous materials of all sorts, they were 1% high and 2% for 50 bond lengths, and 1% high and 13% for 53 coordination numbers. No formation energy or thermal conductivity was compared.", "properties": {"density": {"bar": "met", "least_change_taken_as_resolved": "12%"}, "Young's modulus": {"bar": "missed, with an error in a change of 21% (23% among films), against a bar of 11% and 64% for predicting no change", "least_change_taken_as_resolved": "26%"}, "refractive index": {"bar": "missed, with an error in a change of 4.1% among films, against a bar of 3.5% and 19% for predicting no change", "least_change_taken_as_resolved": "7%"}, "dielectric constant κ": {"bar": "missed, with an error in a change of 37% (45% among films), against a bar of 15% and 90% for predicting no change", "least_change_taken_as_resolved": "57%"}, "Tauc gap": {"bar": "missed, with an error in a change of 23%, against a bar of 9% and 39% for predicting no change", "least_change_taken_as_resolved": "26%"}, "mean bond length": {"bar": "missed, with an error in a change of 2.7% among films, against a bar of 2% and 22% for predicting no change", "least_change_taken_as_resolved": "4%"}, "mean coordination number": {"bar": "missed, with an error in a change of 13% (15% among films), against a bar of 10% and 69% for predicting no change", "least_change_taken_as_resolved": "17%"}}}, "atoms_in_the_cell": {"Al": 11, "B": 17, "Ca": 5, "N": 6, "O": 50, "Si": 6}, "density_g_per_cm3": 2.572, "youngs_modulus_gpa": 73.905, "mean_coordination": 4.026, "mean_bond_length_angstrom": 1.779, "formation_energy_ev_per_atom": -2.728, "bulk_modulus_gpa": 59.161, "shear_modulus_gpa": 28.605, "failures": [], "structure_from_the_learned_potential": {"cubic_cell_side_angstrom": 10.397, "positions_angstrom": {"Al": [[0.947, 5.785, 0.894], [3.876, 3.509, 2.737], [3.404, 2.483, 7.759], [3.62, 7.391, 9.464], [8.992, 5.169, 3.231], [2.063, 9.764, 0.528], [7.388, 3.593, 10.154], [6.778, 5.922, 5.566], [7.611, 3.517, 7.322], [10.222, 3.966, 8.489], [7.638, 2.046, 2.063]], "B": [[10.182, 3.355, 1.293], [6.432, 7.679, 8.718], [6.654, 8.768, 5.47], [2.204, 4.797, 9.398], [2.432, 8.254, 7.059], [3.42, 5.548, 1.059], [9.527, 5.045, 6.039], [6.738, 4.218, 3.4], [0.1, 8.127, 10.025], [5.981, 2.08, 8.591], [2.413, 5.729, 3.504], [5.263, 3.739, 6.079], [9.121, 10.026, 2.552], [2.12, 1.915, 1.272], [9.412, 7.65, 1.777], [9.995, 1.859, 7.082], [7.267, 8.742, 1.422]], "Ca": [[4.784, 0.724, 0.3], [2.819, 5.202, 6.115], [9.389, 0.825, 9.969], [8.401, 0.942, 4.988], [0.219, 7.928, 4.625]], "N": [[10.342, 7.287, 0.771], [7.092, 1.201, 8.506], [1.719, 9.07, 6.367], [8.644, 8.932, 1.68], [2.686, 5.952, 10.136], [3.105, 1.87, 2.359]], "O": [[0.885, 2.547, 1.313], [3.399, 8.946, 10.176], [9.245, 6.889, 2.891], [5.537, 3.709, 3.258], [10.27, 7.592, 8.779], [6.235, 9.68, 1.661], [9.857, 5.101, 4.739], [6.069, 8.987, 8.552], [9.594, 9.821, 3.781], [2.282, 5.99, 2.109], [8.138, 5.076, 6.411], [6.822, 5.027, 0.565], [0.115, 4.835, 6.986], [2.358, 1.099, 0.187], [6.597, 2.237, 0.693], [3.66, 4.19, 1.149], [4.39, 10.219, 3.527], [4.029, 3.182, 6.282], [7.648, 7.162, 8.471], [6.429, 7.569, 5.983], [9.018, 2.969, 0.691], [9.235, 7.654, 6.312], [3.115, 7.368, 7.704], [0.85, 4.585, 9.799], [5.431, 6.869, 9.344], [2.133, 0.662, 4.638], [2.448, 1.166, 7.266], [6.925, 9.918, 6.242], [7.943, 3.561, 3.033], [6.921, 7.552, 0.892], [10.231, 4.621, 1.896], [0.091, 0.849, 6.277], [0.092, 2.203, 8.306], [6.253, 3.447, 8.642], [6.746, 1.154, 3.39], [4.665, 1.705, 8.699], [2.043, 6.597, 4.444], [0.514, 9.436, 10.143], [8.967, 0.881, 2.002], [7.136, 5.479, 3.866], [4.556, 6.428, 1.294], [5.274, 5.126, 5.997], [2.967, 4.526, 3.866], [8.54, 4.038, 8.823], [8.906, 2.487, 6.565], [2.716, 4.024, 8.416], [2.081, 9.767, 2.286], [8.637, 9.522, 8.207], [6.621, 8.995, 4.12], [6.423, 3.036, 6.058]], "Si": [[5.956, 10.166, 3.225], [7.118, 10.086, 7.885], [2.884, 0.415, 3.232], [1.676, 0.343, 6.161], [5.958, 6.33, 0.527], [9.001, 7.928, 7.828]]}}, "structure_relaxed_by_dft": {"cubic_cell_side_angstrom": 10.382, "positions_angstrom": {"Al": [[0.943, 5.774, 0.893], [3.866, 3.498, 2.739], [3.395, 2.471, 7.753], [3.625, 7.381, 9.425], [8.984, 5.166, 3.222], [2.067, 9.754, 0.509], [7.374, 3.596, 10.133], [6.762, 5.935, 5.562], [7.601, 3.543, 7.307], [10.215, 3.966, 8.492], [7.622, 2.059, 2.05]], "B": [[10.16, 3.348, 1.287], [6.436, 7.644, 8.704], [6.65, 8.772, 5.467], [2.213, 4.791, 9.386], [2.429, 8.249, 7.046], [3.411, 5.543, 1.06], [9.514, 5.049, 6.037], [6.719, 4.216, 3.407], [0.108, 8.112, 9.993], [5.985, 2.07, 8.58], [2.399, 5.728, 3.503], [5.258, 3.72, 6.067], [9.107, 10.016, 2.558], [2.117, 1.916, 1.268], [9.408, 7.645, 1.765], [9.979, 1.859, 7.085], [7.265, 8.742, 1.41]], "Ca": [[4.785, 0.718, 0.293], [2.834, 5.189, 6.102], [9.381, 0.818, 9.969], [8.391, 1.015, 4.959], [0.21, 7.926, 4.608]], "N": [[10.325, 7.278, 0.754], [7.089, 1.179, 8.531], [1.684, 9.046, 6.358], [8.639, 8.929, 1.673], [2.699, 5.949, 10.111], [3.085, 1.867, 2.366]], "O": [[0.865, 2.523, 1.29], [3.403, 8.928, 10.148], [9.244, 6.883, 2.884], [5.517, 3.706, 3.267], [10.288, 7.566, 8.741], [6.226, 9.676, 1.654], [9.839, 5.07, 4.734], [6.072, 8.951, 8.534], [9.568, 9.82, 3.794], [2.267, 5.991, 2.107], [8.117, 5.087, 6.407], [6.831, 5.023, 0.582], [0.114, 4.841, 6.992], [2.375, 1.103, 0.181], [6.568, 2.245, 0.685], [3.623, 4.173, 1.148], [4.376, 10.201, 3.537], [4.021, 3.162, 6.269], [7.655, 7.125, 8.465], [6.405, 7.575, 5.985], [8.984, 2.965, 0.694], [9.212, 7.612, 6.287], [3.128, 7.358, 7.674], [0.858, 4.574, 9.802], [5.429, 6.835, 9.333], [2.114, 0.651, 4.631], [2.439, 1.154, 7.254], [6.943, 9.921, 6.235], [7.929, 3.558, 3.04], [6.906, 7.554, 0.88], [10.215, 4.612, 1.894], [0.078, 0.851, 6.269], [0.095, 2.201, 8.312], [6.25, 3.446, 8.617], [6.721, 1.165, 3.372], [4.664, 1.699, 8.684], [2.03, 6.591, 4.452], [0.52, 9.425, 10.109], [8.948, 0.894, 2.018], [7.12, 5.484, 3.865], [4.561, 6.399, 1.325], [5.269, 5.114, 5.994], [2.959, 4.524, 3.863], [8.532, 4.038, 8.815], [8.896, 2.505, 6.569], [2.709, 4.016, 8.396], [2.077, 9.75, 2.267], [8.637, 9.484, 8.203], [6.614, 8.991, 4.114], [6.424, 3.02, 6.046]], "Si": [[5.939, 10.154, 3.22], [7.12, 10.062, 7.883], [2.871, 0.411, 3.227], [1.659, 0.332, 6.154], [5.954, 6.32, 0.541], [9.002, 7.892, 7.81]]}}, "run_times": ["melt and quench on the learned potential PET-MAD-S 1.6 (with VASP's single points, to correct its pressure), 6 runs (95 to 102 atoms): 3,041 to 3,330 s each on 4 vCPUs (Intel Xeon).", "r²SCAN+rVV10 relaxation in VASP, 6 runs (95 to 102 atoms): 292 to 790 s each on 16 vCPUs (AMD EPYC, Intel Xeon).", "r²SCAN response to a field in VASP, 4 runs (97 to 102 atoms): 614 to 1,655 s each on 16 vCPUs (AMD EPYC, Intel Xeon).", "r²SCAN+rVV10 force constants in VASP, 4 runs (97 to 102 atoms): 441 to 781 s each on 16 vCPUs (AMD EPYC, Intel Xeon).", "r²SCAN+rVV10 elastic constants in VASP, 5 runs (95 to 102 atoms): 843 to 1,057 s each on 16 vCPUs (AMD EPYC).", "HSE06 levels in VASP, 4 runs (97 to 102 atoms): 154 to 203 s each on 16 vCPUs (AMD EPYC).", "r²SCAN optical spectrum in VASP, 4 runs (97 to 102 atoms): 444 to 731 s each on 16 vCPUs (AMD EPYC, Intel Xeon).", "r²SCAN+rVV10 elastic constants in VASP, with no result: 1,041 s on 16 vCPUs (AMD EPYC)."]}